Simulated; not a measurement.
{"formula": "Cs2I4O11", "space_group": "P2_1/c", "property": "point defect", "of": {"defect": "Ho on Cs's site", "site": ["Cs", "4e", 0.37, 0.2474, 0.4288]}, "method": {"name": "HSE06 supercell at one k-point, with the atoms held where r²SCAN left them after a search in PBEsol, and corrected for its size, with the 4f electrons of Ho held in the core, as many as Ho³⁺ has", "program": "VASP 6.6.1, with our DFT code for the band gap and the permittivities, and pydefect 0.10.1 for the correction", "known_error": "This sort of defect wasn't checked systematically, but donors' levels deeper than 0.1 eV were 0.3 eV from measured ones on average, and anion vacancies' 0.5 eV; any level at which the 4f shell of Ho gains or loses an electron is missing, and so is any charge that needs one."}, "notes": ["Charges from +2 to 0 were calculated, in a supercell of 136 atoms whose images lie 14.8 Å apart. There, at one mean-value k-point, away from Γ, VASP relaxed twelve defect structures with PBEsol, and then, with r²SCAN, the best at each charge that the defect held. A relaxation stops, often at its first step in the second functional, once it is predicted to gain under 4 meV more in the first or 8 meV in the second, and that gain is counted. One that runs out of steps may have up to 50 meV left. The size correction (after Kumagai and Oba) uses a static permittivity of 9 to 34 by axis. Of two sites it is on the one that is lowest at a charge of +2, by 0.37 eV in PBEsol. Its other charges were started only there, and on another site its levels may differ.", "Only the nearest neighbours are listed, so longer bonds may be left out.", "The remaining notes are on the crystal's structure and ground state.", "The gap in r²SCAN is typically 20 to 30% too narrow, by our tests."], "caution": "Some of these results are doubtful; see the notes after them.", "structure": {"cell": {"a": 12.818, "b": 7.474, "c": 16.241, "beta": 121.85}, "sites": [["Cs", "4e", 0.1247, 0.2459, 0.0606], ["Cs", "4e", 0.37, 0.2474, 0.4288], ["I", "4e", 0.009, 0.5166, 0.2343], ["I", "4e", 0.2324, 0.7207, 0.731], ["I", "4e", 0.27, 0.7232, 0.4953], ["I", "4e", 0.4929, 0.037, 0.738], ["O", "4e", 0.0613, 0.7455, 0.7202], ["O", "4e", 0.0776, 0.5317, 0.8936], ["O", "4e", 0.1074, 0.1147, 0.2501], ["O", "4e", 0.1583, 0.6781, 0.6033], ["O", "4e", 0.1635, 0.548, 0.4208], ["O", "4e", 0.2371, 0.5387, 0.2347], ["O", "4e", 0.3286, 0.7066, 0.9201], ["O", "4e", 0.3867, 0.1142, 0.2433], ["O", "4e", 0.3975, 0.0349, 0.6078], ["O", "4e", 0.3979, 0.5791, 0.5774], ["O", "4e", 0.4109, 0.7452, 0.7521]], "relaxed_in": "r²SCAN", "starting_structure": "a measured one from the Crystallography Open Database"}, "values": {"host_band_gap_eV": 4.33, "stable_charges": [2, 0], "further_charges_may_be_stable": true, "transition_levels": [{"charges": "+2/0", "above_valence_band_eV": 2.35, "below_conduction_band_eV": 1.98}]}, "ground_state": {"method": "r²SCAN", "program": "our DFT code", "energy_above_hull_meV_per_atom": 0, "magnetic_order": "none"}, "notes_on_the_results": {"notes": ["VASP then ran HSE06 on three of the defect's structures and on the perfect cell, with the atoms held. Those are the states that were stable in r²SCAN or might become so, and the hybrid hasn't tested any other charge. The valence-band top is the perfect cell's highest level, moved by r²SCAN's step from its k-point to the true top, and the gap of 4.3 eV is HSE06's by our DFT code. These values leave out spin–orbit coupling, which narrows the ground state's gap by 0.07 eV.", "As the Fermi level rises through the gap, the defect's charge goes from +2 to 0. (+2/0) lies 2.35 eV above the valence-band top and 1.98 eV below the conduction-band bottom. It takes more than one electron at once (negative U), and there the charge +1 lies 0.40 eV higher. No negative state was found to be stable in the gap.", "Counting from the valence-band top, the study from r²SCAN's energies, in the same gap, has (+2/0) at 2.41 eV.", "At a charge of +2, it has 5 O at 2.16 to 2.35 Å, where Cs had 9 O at 3.17 to 3.45 Å (of which 4 O are now 3.90 to 4.48 Å away), and lies 1.2 Å off the site, and 3 O atoms have moved 1.0 to 1.3 Å towards the defect's site. At a charge of 0, it has 5 O at 2.14 to 2.35 Å, where Cs had 9 O at 3.17 to 3.45 Å (of which 4 O are now 3.95 to 4.58 Å away), and lies 1.3 Å off the site, and 2 O atoms have moved 1.2 to 1.3 Å towards the defect's site.", "The 4f electrons of Ho are held in the core, so any band edge, level or trapping that they would bring is left out. No run was made at a negative charge, since the search stops where PBEsol shows no level of the defect's own for more electrons, so such a state isn't ruled out.", "HSE06 often makes so wide a gap too narrow, by a few tenths of an eV or, in the widest, by over 2 eV, so levels may lie further from one edge or both than is given, and one just inside the true gap may be missed."]}, "run_times": {"this_property": ["Our DFT code, r²SCAN single point (68 atoms, 12 k-points): 31 s on 16 vCPUs (Intel Xeon).", "Our DFT code, HSE06 single point with band energies (68 atoms, 4 k-points, bands at 2 k-points): 6.9 min on 32 vCPUs (Intel Xeon).", "Our DFT code, r²SCAN single point with band energies (68 atoms, 16 k-points, bands at 4 k-points): 35 s on 16 vCPUs (Intel Xeon).", "Our DFT code, r²SCAN DFPT Γ-point phonons, permittivity and Born charges with their ground state (68 atoms, 12 k-points, further k-points of its own for the field's response): 17 min on 16 vCPUs (Intel Xeon).", "pydefect, finite-size charge corrections, 11 runs: 2 to 5 s each on 4 vCPUs (AMD EPYC), summing to 31 s.", "Its runs, timed or not, include those on the perfect crystal, and the semilocal search for the defect's structures."]}}